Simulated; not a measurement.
{"formula": "Cs7Fe4S8", "space_group": "Cc", "property": "magnetic ground state among collinear orders", "method": {"name": "r²SCAN+rVV10", "program": "dft", "known_error": "On insulators without a U in our tests, it told rightly whether a magnet has a net moment or is an antiferromagnet in 124 of 135, missed measured ordered moments by 0.4 μB on average, and gave an order to 9 of 22 that really have none. Its competing phases and elements may have used any of our builds. Put on one zero, their energies agreed within 0.13 meV per atom in nine of ten, but about one magnetic run in fifty ended in another state."}, "notes": ["The moments are spins alone, and a site's is that within a sphere whose radius is about 0.4 of its atom's shortest bond.", "A label such as Fe4 counts that element's sites, in the structure's order.", "r²SCAN's large moments can open a gap in a chalcogenide or pnictide of Fe, Co or Ni that is really a metal, as FeSe is, though a real gap may also be over twice as wide.", "r²SCAN puts the magnetic metals Cr, Fe and Co too low in energy beside many of their compounds, so this crystal's energy above the hull may be too high."], "caution": "Some of these results are doubtful; see the notes after them.", "structure": {"cell": {"a": 18.727, "b": 8.528, "c": 16.646, "beta": 117.3}, "sites": [["Cs", "4a", 0, 0.2264, 0], ["Cs", "4a", 0.0097, 0.228, 0.2355], ["Cs", "4a", 0.0116, 0.2546, 0.4739], ["Cs", "4a", 0.2466, 0.243, 0.0972], ["Cs", "4a", 0.2548, 0.2454, 0.3483], ["Cs", "4a", 0.2719, 0.2445, 0.6268], ["Cs", "4a", 0.2778, 0.2617, 0.8783], ["Fe", "4a", 0.0654, 0.1562, 0.7078], ["Fe", "4a", 0.0734, 0.3873, 0.8312], ["Fe", "4a", 0.453, 0.1276, 0.151], ["Fe", "4a", 0.4537, 0.3443, 0.2613], ["S", "4a", 0.0902, 0.4226, 0.7041], ["S", "4a", 0.0913, 0.1248, 0.8587], ["S", "4a", 0.1435, 0.0033, 0.6706], ["S", "4a", 0.1523, 0.4628, 0.4417], ["S", "4a", 0.3729, 0.0253, 0.5351], ["S", "4a", 0.378, 0.4995, 0.3009], ["S", "4a", 0.4277, 0.395, 0.1104], ["S", "4a", 0.4382, 0.078, 0.2817]], "relaxed_in": "r²SCAN+rVV10", "starting_structure": "a calculated one from the Materials Project"}, "values": {"magnetic_order": "ferrimagnetic", "kind_of_order_is_decided_in_this_method": false, "net_moment_μB_per_formula_unit": 7.0, "magnetisation_T": 0.14, "site_moments_μB": {"Fe4": 3.14, "Fe1": 3.14, "Fe3": 3.14, "Fe2": -3.25, "S7": 0.2, "S6": 0.08, "S3": 0.08, "S5": 0.08, "S4": -0.15}, "list_of_orders": [{"order": "the ground state's order (spins opposed in none of the Fe–Fe pairs at 2.62 Å, half at 2.70 Å, all at 6.97 Å and all at 7.00 Å)", "energy_meV_per_magnetic_atom": -134}, {"order": "spins opposed in none of the Fe–Fe pairs at 2.62 Å, half at 2.70 Å, none at 6.97 Å and none at 7.00 Å", "energy_meV_per_magnetic_atom": -131}, {"order": "spins opposed in all of the Fe–Fe pairs at 2.62 Å, none at 2.70 Å, all at 6.97 Å and all at 7.00 Å", "energy_meV_per_magnetic_atom": -88}, {"order": "spins opposed in all of the Fe–Fe pairs at 2.62 Å, none at 2.70 Å, all at 6.97 Å and none at 7.00 Å", "energy_meV_per_magnetic_atom": -86}, {"order": "parallel spins", "energy_meV_per_magnetic_atom": 0}]}, "ground_state": {"method": "r²SCAN+rVV10", "program": "dft", "energy_above_hull_meV_per_atom": 4}, "notes_on_the_results": {"notes": ["By their coarse meshes of k-points, the list's energies can be several meV off.", "The crystal's relaxation began in space group C2/c with 38 atoms in the primitive cell, and didn't keep that symmetry.", "The magnetic order is undecided, since the lowest states are too close to rank with confidence. One of them has opposed spins and no net moment, and the values are for another. Spins are parallel out to 2.63 Å, and opposed in all of the Fe1–Fe2 pairs at 2.80 Å and in all of the Fe2–Fe4 pairs at 2.81 Å.", "This is the lowest state found from 61 collinear starts. The list's distances and energies, per Fe, are from rougher runs with fewer k-points, on one structure from earlier in the search, far from the final one. With the two compared states relaxed and with the full k-points, this state lies 122 meV per Fe below parallel spins. The list leaves out further states, from −78 up."]}}